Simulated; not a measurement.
{"formula": "CsMgBr3", "space_group": "P6_3/mmc", "property": "large polarons", "method": {"name": "r²SCAN+rVV10, by Fröhlich's model and Feynman's solution of it, from the band masses, the Born charges and the vibrations at Γ, with the response to a field in r²SCAN", "program": "dft", "known_error": "In our tests on six simple semiconductors and halides, the electrons' coupling lay within 20% of the value that follows from measurements in five (listed by Devreese, arXiv:cond-mat/0004497) and was half of it in CuCl (whose measured phonon we took from memory), and holes, edges of d or f bands and compounds of Pb, Bi or Po weren't tested."}, "notes": ["Spin–orbit coupling is left out. Where an edge is made of the levels of Br, other than s levels, it can change that carrier's mass severalfold, and the other values change with the mass.", "Masses are in electron masses, at the polar phonons' energy from each band edge, and α is the Fröhlich coupling. The model leaves out short-range forces, which can trap a carrier whatever its α.", "The remaining notes are on the crystal's structure and ground state.", "The gap of a halide in r²SCAN+rVV10 is typically 25 to 35% too narrow, by our tests."], "caution": "Some of these results are doubtful; see the notes after them.", "structure": {"cell": {"a": 7.551, "c": 6.447}, "sites": [["Cs", "2c", "1/3", "2/3", 0.25], ["Mg", "2a", 0, 0, 0], ["Br", "6h", 0.8379, 0.6758, 0.25]], "relaxed_in": "r²SCAN+rVV10", "starting_structure": "a calculated one from the Materials Project"}, "values": {"electron_frohlich_coupling": 3.03, "electron_polaron_binding_meV": 56, "electron_polaron_mass_m_e": 0.58, "hole_frohlich_coupling": 6.32, "hole_polaron_binding_meV": null, "hole_polaron_mass_m_e": null, "mean_longitudinal_polar_phonon_meV": 18}, "ground_state": {"method": "r²SCAN+rVV10", "program": "dft", "energy_above_hull_meV_per_atom": 0, "magnetic_order": "none"}, "notes_on_the_results": {"notes": ["ε∞ is 3.01 and ε₀ is 6.84, and 1/ε∞ − 1/ε₀, as a mean over directions, is 0.184. The longitudinal polar modes that screen most lie between 8 and 37 meV. One mean stands for them only roughly.", "Electrons, at Γ: the conductivity mass is 0.31, and α uses ⟨√m⟩² = 0.31. Summed over the polar modes, α is 3.03, and with a mean phonon of 18 meV the length √(ħ/2mω) is 26.6 Å. The polaron is bound by 55.6 meV, and its mass is 0.58.", "Holes, at Γ: the conductivity mass is 1.3, and α uses ⟨√m⟩² = 1.3. Summed over the polar modes, α is 6.32, and with a mean phonon of 18 meV the length √(ħ/2mω) is 12.8 Å. The polaron is bound by 126 meV, and its mass is 12. The polaron's binding and mass count as no value, since so strongly coupled a carrier may well trap itself and hop, which a large polaron's model doesn't describe.", "The remaining notes are on the crystal's structure and ground state.", "Learned potentials relaxed some other structures of this formula and put them higher, and DFT didn't calculate them, so one may still be lower."]}, "run_times": {"this_property": ["r²SCAN+rVV10 finite-difference Γ-point phonons with their ground state (10 atoms, 36 k-points): 19 s on 16 vCPUs (AMD EPYC).", "r²SCAN DFPT permittivity and Born charges with their ground state (10 atoms, 36 k-points, further k-points of its own for the field's response): 32 s on 4 vCPUs (AMD EPYC).", "r²SCAN+rVV10 single point with band energies (10 atoms, 36 k-points, bands at 42 k-points): 10 s on 4 vCPUs (AMD EPYC).", "Together these used 7.9 vCPU-minutes."]}}